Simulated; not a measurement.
{"formula": "KHgInCl6", "space_group": "P-31c", "property": "relaxed structure and formation energy", "method": {"name": "r²SCAN+rVV10", "program": "dft"}, "notes": ["A learned potential took the relaxation's first steps, and DFT finished it. No distortion of lower symmetry was looked for, except any that an order of spins or orbitals brings, so the crystal may be unstable against one.", "The values with spin–orbit coupling rest on a further run, with no atom moved. All the others leave it out.", "The hull is built from a list of measured and predicted phases of these elements, in the same method. Most of those were relaxed by a learned potential and then loosely by DFT, which in a few left the potential's cell as it was.", "The formation energy is relative to bcc K, solid Hg, fcc In and Cl₂ molecules.", "Our list of phases has no other structure of this formula, so none was compared.", "The gap of a halide in r²SCAN+rVV10 is typically 25 to 35% too narrow, by our tests."], "values": {"formation_energy_eV_per_atom": -1.445, "energy_above_hull_meV_per_atom": 16, "cohesive_energy_eV_per_atom": 2.8, "band_gap_eV": 3.35, "gap_is_direct": true, "least_direct_gap_eV": 3.35, "density_g_per_cm3": 3.63, "volume_Å3_per_atom": 28.83, "magnetic_order": "none", "formation_energy_with_spin_orbit_eV_per_atom": -1.441, "band_gap_with_spin_orbit_eV": 3.31, "least_direct_gap_with_spin_orbit_eV": 3.31, "dimensions_of_bonding": 3, "is_polar": false, "nearest_neighbours_Å": {"In–Cl": 2.53, "Hg–Cl": 2.67, "K–Cl": 3.08}, "neighbours": {"K": "6 Cl at 3.08 Å [KCl₆ octahedron]", "Hg": "6 Cl at 2.67 Å [HgCl₆ octahedron, angles 80 to 96°]", "In": "6 Cl at 2.53 Å [InCl₆ octahedron, angles 86 to 96°]", "Cl": "1 In at 2.53 Å, 1 Hg at 2.67 Å (In–Cl–Hg 97°) and 1 K at 3.08 Å"}, "shortest_distances_of_other_pairs_Å": {"Hg–In": 3.89}, "lowest_mixture_of_other_formulas": [{"formula": "K3InCl6", "space_group": "P2_1/c", "share_of_atoms": 0.37, "formation_energy_eV_per_atom": -2.017, "structure_is_from": "the Materials Project"}, {"formula": "HgCl2", "space_group": "Pnma", "share_of_atoms": 0.333, "formation_energy_eV_per_atom": -0.845, "structure_is_from": "the Materials Project"}, {"formula": "InCl3", "space_group": "C2/m", "share_of_atoms": 0.296, "formation_energy_eV_per_atom": -1.461, "structure_is_by_analogy": true}], "energy_above_that_mixture_meV_per_atom": 16}, "structure": {"cell": {"a": 6.745, "c": 13.17}, "sites": [["K", "2b", 0, 0, 0], ["Hg", "2c", "1/3", "2/3", 0.25], ["In", "2d", "2/3", "1/3", 0.25], ["Cl", "12i", 0.0162, 0.377, 0.6376]], "relaxed_in": "r²SCAN+rVV10", "before_relaxation": {"source": "a calculated one from the Alexandria database", "space_group": "P-31c", "cell": {"a": 6.871, "c": 13.756}, "sites": [["K", "2b", 0, 0, 0], ["Hg", "2c", "1/3", "2/3", 0.25], ["In", "2d", "2/3", "1/3", 0.25], ["Cl", "12i", 0.0172, 0.3793, 0.6413]]}}, "notes_on_the_results": {"notes": ["Through its 6 Cl, Hg shares edges with 3 In. Through its 6 Cl, In shares edges with 3 Hg. That count leaves out K.", "No moments survive from a start with parallel spins.", "The band gap is direct, at Γ. The valence bands are as high at a point near k = (0.33, 0.33, 0.25), to within 0.01 eV. Here k is in the reciprocal axes of the conventional cell."], "on_the_method": {"known_error": "On compounds with a large volume per atom in our tests, it missed measured formation enthalpies by 0.06 eV per atom and volumes by 1.7% on average. Its competing phases and elements may have used any of our builds. Put on one zero, their energies agreed within 0.13 meV per atom in nine of ten, but about one magnetic run in fifty ended in another state."}}, "run_times": {"relaxation_and_ground_state": ["The learned potential PET-MAD, first guess at the structure, which DFT may not use (18 atoms): 10 s on 4 vCPUs (Intel Xeon).", "r²SCAN+rVV10 single point, 3 runs (18 atoms): from 13 s (18 k-points) to 31 s (32 k-points, spin-polarised) on 4 vCPUs (Intel Xeon), summing to 64 s.", "r²SCAN+rVV10 relaxation (18 atoms, 32 k-points, 7 steps): 8 s on 16 vCPUs (Intel Xeon).", "r²SCAN+rVV10 single point with band energies, 2 runs (18 atoms, 32 k-points): 8 s (bands at 24 k-points) and 10 s (bands at 21 k-points) on 16 vCPUs (Intel Xeon).", "r²SCAN+rVV10+SOC single point with band energies (18 atoms, 18 k-points, bands at 9 k-points): 14 s on 16 vCPUs (Intel Xeon).", "Together these used 16 vCPU-minutes."]}}